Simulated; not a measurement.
{"formula": "CsNaSeF6", "space_group": "P312", "property": "band gap", "method": {"name": "HSE06, without phonons or spin–orbit coupling, but for the values that name the coupling", "program": "dft"}, "notes": ["HSE06's band edges were sought on its k-mesh, at points where the ground state's bands lie at or near their edges, and where its own levels pointed to a narrower gap. So a place that symmetry doesn't fix is usually taken from those bands, and is only rough.", "Coordinates of k are in the reciprocal axes of the conventional cell."], "structure": {"cell": {"a": 5.761, "c": 6.33}, "sites": [["Cs", "1a", 0, 0, 0], ["Na", "1d", "1/3", "2/3", 0.5], ["Se", "1f", "2/3", "1/3", 0.5], ["F", "6l", 0.4015, 0.0449, 0.6761]], "relaxed_in": "r²SCAN", "starting_structure": "a calculated one from the Alexandria database"}, "values": {"band_gap_eV": 5.8, "gap_type": "indirect", "valence_top_at": "near k = (0.66, −0.32, 0.2)", "conduction_bottom_at": "A", "least_direct_gap_eV": 5.86, "least_direct_gap_at": "A", "band_gap_with_spin_orbit_eV": 5.7}, "ground_state": {"method": "r²SCAN", "program": "dft", "energy_above_hull_meV_per_atom": 75, "band_gap_eV": 4.85, "magnetic_order": "none"}, "notes_on_the_results": {"notes": ["The gap with spin–orbit coupling is HSE06's, less the 0.10 eV that the coupling takes from the gap in r²SCAN on this structure."], "on_the_method": {"known_error": "In our tests on ten ionic halides to which it gave 4 to 6 eV, HSE06 was 1.1 to 2.6 eV narrower than the measured band gap."}}, "run_times": {"this_property": ["HSE06 single point with band energies (9 atoms, 48 k-points, bands at 4 k-points): 16 s on 16 vCPUs (AMD EPYC).", "r²SCAN+SOC single point with band energies (9 atoms, 4×4×4 k-mesh, with a search for the band edges over many further k-points): 15 s on 16 vCPUs (AMD EPYC).", "Together these used 8.3 vCPU-minutes.", "Of these, the runs added for a study of the band edges with spin–orbit coupling (methods run: r²SCAN+SOC) used 4.0 vCPU-minutes.", "A calculation may also rest on runs that weren't added for it."]}}